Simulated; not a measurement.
{"material": "amorphous SiO₂/largely crystalline HfO₂ with an oxide layer of 75% Ca and 25% P", "family": "dipole layers between amorphous silica and largely crystalline hafnia", "design": {"dopant": "P", "codopant": "Ca", "share": 75}, "added_cations_1e14_per_cm2": {"Ca": 5.44, "P": 1.81}, "method": "Learned potentials made this structure. NEP89 quenched the two films, and PET-MAD relaxed them, and then, with every mass set to 25 u, melted the middle of the stack at 5000 K, held it at 3200 K for 4.5 ps, cooled it to 1400 K in 9 ps and then to 100 K, and relaxed it. r²SCAN at 500 eV (PAW, Γ point, dipole correction) then relaxed it for up to 12 steps, towards 0.12 eV/Å. Atoms tagged 0 stayed where the potentials put them, and those tagged 2 moved as one body. The undoped stacks' and crystalline oxides' values were calculated beforehand in the DFT code, with the same PAW files. A threshold shift is the vacuum step of a blank, which is the same stack with a layer of HfO₂, less this stack's. In trials with P alone, no chain of bonds joined the silica to the hafnia in 3 of 16 cells. The shift of such a cell is that of two separate faces with the oxide between them, and not of a bonded gate stack.", "check_against_measurements": "This method missed its check: for six elements, differences between mean shifts were 0.32 V off, where 0.25 was allowed and predicting no change gives 0.44. That supports a large change's direction, and not its size. The other quantities are unchecked. No measured shift was compared for Ca. No measured shift was compared for P.", "limits": "There is no silicon channel, gate metal or fixed charge, and the layer was put at the interface by hand. The potentials have no explicit long-range electrostatics. PET-MAD's energies favour large dipoles more than r²SCAN's do, so it probably exaggerates differences between layers. The slab's free faces can set its gap. The melt's height is fixed by an assumed volume for each oxide, which the added thickness mostly repeats.", "note": "This is one small glass. Its step scatters from glass to glass by 0.6 to 1.2 V, depending on the layer, so only the mean of many is a prediction. A state's shares are as the DFT code divides it among the atoms, and another division would give other shares.", "zero_of_the_shifts": "The blank only adds HfO₂ to HfO₂, which should shift nothing, yet its vacuum step lies 0.26 ± 0.05 V from that of the stack with no layer, for an unknown cause. So the zero of these shifts is unsure by about that much, and those from the blank were mostly more negative than the measured ones.", "threshold_shift_of_all_cells_V": {"mean": -0.69, "standard_error": 0.088, "cells": 128, "mean_from_the_stack_with_no_layer": -0.425}, "r2SCAN": {"vacuum_step_hafnia_less_silica_eV": -1.918, "slab_gap_eV": 3.261, "highest_filled_state_shares": {"O": 0.94, "Si": 0.04, "Hf": 0.0, "P": 0.0, "Ca": 0.02}, "lowest_empty_state_shares": {"O": 0.42, "Si": 0.0, "Hf": 0.58, "P": 0.0, "Ca": 0.0}, "threshold_shift_V": 0.258, "largest_force_left_eV_per_angstrom": 0.32, "dopants": {"Ca": {"effective_coordination_number": 4.48, "oxygen_bond_angstrom": 2.32, "share_of_its_oxygens_on_Si": 0.33, "share_of_its_oxygens_on_Hf": 0.57}, "P": {"effective_coordination_number": 3.95, "oxygen_bond_angstrom": 1.541, "share_of_its_oxygens_on_Si": 0.0, "share_of_its_oxygens_on_Hf": 0.62}}, "Si_O_Si_bridges": 44, "oxygens_on_one_Si": 7, "O_O_bonds": 0}, "structure_from_the_learned_potentials": {"cell_angstrom": [10.5, 10.5, 29.0], "elements": "O O O O O O Si O O O O Si O Si O O O O O O Si Si O O O Si O O Si Si O O Si O O O Si Si O O O Si O Si O Si O O O O O Si Si Si O O Si Si O Si O Si O Si O O O Si O O O Si O Hf Hf O O Hf O Hf Hf O O Hf O O Hf O O O O O Hf Hf Hf O O O O O O Hf O Hf O O O Hf O Hf O Hf Hf Hf O O Hf O O O O O O Hf O O O O O O O O Hf O O O Hf Hf O O Hf Hf O O P Ca O O O Ca Ca O Ca O Ca O O O O O P Ca O", "tags": "0111001010010010101010111001010000101100101101000110011100100100110111011222112211222222211111112221222212221112211111212111122211211221212221111111111111111111111", "positions_angstrom": [[5.513, 0.102, 5.52], [9.644, 0.574, 9.748], [1.678, 8.349, 16.247], [6.513, 6.822, 9.95], [1.048, 9.253, 6.283], [4.401, 6.578, 8.408], [4.355, 3.702, 9.696], [0.268, 1.223, 5.478], [5.893, 0.801, 12.772], [9.171, 1.807, 7.465], [7.974, 6.078, 5.35], [8.815, 3.809, 11.769], [6.774, 4.021, 6.329], [9.333, 6.546, 8.092], [8.167, 10.332, 11.864], [2.059, 8.61, 8.597], [8.082, 7.149, 12.032], [5.366, 3.629, 8.41], [9.211, 6.606, 9.698], [2.837, 3.448, 8.97], [5.239, 7.598, 9.32], [8.251, 4.642, 6.129], [4.108, 5.181, 10.465], [7.876, 4.744, 10.902], [9.71, 4.291, 12.904], [6.03, 10.327, 8.534], [4.247, 4.987, 6.366], [6.326, 0.226, 10.056], [10.263, 1.562, 8.617], [2.513, 8.346, 10.132], [8.074, 7.434, 7.537], [4.642, 2.486, 6.111], [9.298, 1.867, 5.845], [9.106, 3.44, 5.407], [0.146, 0.578, 12.231], [2.879, 0.58, 6.019], [6.531, 10.387, 11.634], [2.786, 5.618, 11.287], [4.71, 0.629, 7.993], [7.489, 8.835, 5.424], [8.674, 2.287, 11.418], [4.408, 0.924, 6.403], [1.998, 6.887, 10.643], [1.757, 0.397, 11.91], [7.22, 0.104, 7.48], [4.495, 5.971, 13.84], [5.75, 8.758, 8.297], [9.016, 5.047, 7.518], [2.831, 7.26, 6.463], [2.08, 1.726, 10.993], [1.919, 9.54, 11.027], [1.318, 0.357, 6.399], [1.547, 7.996, 7.189], [1.76, 3.074, 10.135], [4.693, 4.449, 14.284], [1.755, 4.319, 11.23], [7.268, 7.373, 6.104], [4.265, 6.544, 6.786], [6.075, 8.852, 11.887], [5.257, 3.793, 6.798], [1.049, 0.831, 7.936], [6.805, 7.773, 12.858], [5.643, 7.14, 6.144], [7.098, 10.354, 5.868], [4.71, 2.729, 10.873], [4.134, 8.293, 10.285], [0.276, 7.023, 7.472], [9.332, 0.777, 11.323], [5.792, 6.518, 13.013], [0.289, 2.895, 9.428], [8.124, 0.929, 5.206], [7.899, 6.378, 10.639], [1.789, 1.37, 19.427], [0.379, 1.851, 23.363], [0.38, 7.106, 23.361], [5.632, 3.004, 23.784], [7.068, 0.978, 18.616], [8.528, 2.319, 16.647], [9.133, 8.256, 23.786], [9.13, 9.691, 22.257], [9.032, 10.27, 18.437], [8.839, 9.327, 20.202], [2.124, 8.254, 23.787], [7.379, 7.108, 23.366], [7.379, 0.602, 21.776], [3.879, 0.602, 21.774], [2.13, 4.44, 22.264], [5.63, 8.256, 23.794], [9.13, 5.814, 23.734], [5.51, 3.143, 20.058], [3.88, 8.641, 18.092], [2.55, 6.437, 19.294], [5.667, 10.008, 18.254], [2.45, 4.959, 18.063], [7.417, 2.644, 19.717], [7.021, 2.314, 15.516], [7.383, 3.328, 21.97], [3.88, 5.853, 21.779], [0.383, 5.845, 21.782], [2.376, 0.655, 16.585], [0.381, 3.319, 21.972], [3.879, 7.104, 23.366], [5.627, 0.564, 23.731], [2.128, 9.689, 22.256], [9.08, 3.682, 20.287], [0.379, 8.569, 21.963], [2.132, 5.812, 23.736], [5.631, 4.445, 22.26], [7.199, 6.322, 16.644], [2.179, 10.081, 18.386], [7.267, 8.526, 14.184], [5.629, 9.692, 22.262], [9.133, 4.442, 22.263], [7.449, 7.754, 19.876], [5.661, 6.988, 19.111], [7.572, 3.668, 17.982], [0.376, 2.929, 19.674], [5.65, 9.266, 20.187], [2.128, 3.001, 23.792], [9.427, 3.98, 16.077], [3.88, 3.327, 21.975], [0.413, 4.348, 18.328], [2.343, 3.792, 20.042], [3.658, 2.161, 19.984], [3.211, 2.956, 17.486], [9.128, 0.561, 23.73], [3.88, 8.576, 21.977], [0.379, 0.595, 21.778], [0.304, 6.919, 14.632], [8.564, 6.306, 19.261], [7.378, 5.854, 21.782], [4.196, 0.759, 18.711], [5.329, 7.112, 16.917], [9.13, 3.004, 23.789], [5.628, 5.814, 23.734], [5.532, 9.351, 16.352], [7.38, 1.858, 23.359], [3.856, 7.723, 19.917], [7.379, 8.576, 21.975], [2.128, 0.559, 23.728], [3.878, 1.854, 23.36], [8.842, 5.39, 17.553], [2.443, 9.246, 20.184], [9.493, 1.768, 18.65], [0.865, 7.087, 16.027], [8.539, 8.292, 15.872], [4.23, 1.813, 15.463], [4.355, 7.084, 15.067], [8.7, 0.229, 16.397], [3.249, 9.461, 14.981], [5.436, 3.716, 16.241], [1.885, 2.821, 15.353], [4.234, 2.324, 12.972], [4.308, 5.466, 17.312], [0.609, 4.529, 14.56], [3.154, 5.99, 12.84], [1.695, 5.801, 16.356], [0.322, 9.649, 18.172], [10.102, 6.986, 16.986], [7.512, 8.802, 18.098], [2.893, 2.068, 16.184], [6.66, 0.232, 14.815], [2.683, 0.353, 13.208]]}, "structure_after_r2SCAN": {"cell_angstrom": [10.5, 10.5, 29.0], "elements": "O O O O O O Si O O O O Si O Si O O O O O O Si Si O O O Si O O Si Si O O Si O O O Si Si O O O Si O Si O Si O O O O O Si Si Si O O Si Si O Si O Si O Si O O O Si O O O Si O Hf Hf O O Hf O Hf Hf O O Hf O O Hf O O O O O Hf Hf Hf O O O O O O Hf O Hf O O O Hf O Hf O Hf Hf Hf O O Hf O O O O O O Hf O O O O O O O O Hf O O O Hf Hf O O Hf Hf O O P Ca O O O Ca Ca O Ca O Ca O O O O O P Ca O", "tags": "0111001010010010101010111001010000101100101101000110011100100100110111011222112211222222211111112221222212221112211111212111122211211221212221111111111111111111111", "positions_angstrom": [[5.513, 0.102, 5.52], [9.656, 0.58, 9.763], [1.718, 8.241, 16.416], [6.514, 6.786, 9.909], [1.048, 9.253, 6.283], [4.401, 6.578, 8.408], [4.352, 3.679, 9.684], [0.268, 1.223, 5.478], [5.872, 0.715, 12.716], [9.171, 1.807, 7.465], [7.974, 6.078, 5.35], [8.845, 3.822, 11.715], [6.774, 4.021, 6.329], [9.333, 6.546, 8.092], [8.19, 10.305, 11.87], [2.059, 8.61, 8.597], [8.045, 7.031, 12.03], [5.366, 3.629, 8.41], [9.22, 6.608, 9.699], [2.837, 3.448, 8.97], [5.24, 7.596, 9.318], [8.251, 4.642, 6.129], [4.093, 5.143, 10.475], [7.873, 4.683, 10.807], [9.723, 4.419, 12.806], [6.03, 10.327, 8.534], [4.247, 4.987, 6.366], [6.379, 0.254, 10.032], [10.263, 1.562, 8.617], [2.501, 8.301, 10.123], [8.074, 7.434, 7.537], [4.642, 2.486, 6.111], [9.298, 1.867, 5.845], [9.106, 3.44, 5.407], [0.155, 0.533, 12.257], [2.879, 0.58, 6.019], [6.562, 10.352, 11.584], [2.739, 5.554, 11.248], [4.71, 0.629, 7.993], [7.489, 8.835, 5.424], [8.726, 2.275, 11.497], [4.408, 0.924, 6.403], [1.976, 6.831, 10.593], [1.755, 0.356, 11.876], [7.22, 0.104, 7.48], [4.442, 5.869, 13.71], [5.75, 8.758, 8.297], [9.016, 5.047, 7.518], [2.831, 7.26, 6.463], [2.044, 1.647, 10.904], [1.894, 9.461, 11.056], [1.318, 0.357, 6.399], [1.547, 7.996, 7.189], [1.753, 3.029, 10.1], [4.736, 4.344, 14.074], [1.733, 4.244, 11.223], [7.268, 7.373, 6.104], [4.265, 6.544, 6.786], [6.131, 8.804, 11.754], [5.257, 3.793, 6.798], [1.049, 0.831, 7.936], [6.725, 7.684, 12.757], [5.643, 7.14, 6.144], [7.098, 10.354, 5.868], [4.695, 2.674, 10.829], [4.119, 8.26, 10.292], [0.276, 7.023, 7.472], [9.35, 0.76, 11.337], [5.639, 6.492, 12.806], [0.277, 2.905, 9.403], [8.124, 0.929, 5.206], [7.891, 6.326, 10.594], [1.648, 1.085, 19.224], [0.254, 1.45, 23.12], [0.255, 6.705, 23.118], [5.507, 2.603, 23.542], [6.908, 0.686, 18.448], [8.663, 2.131, 16.365], [9.008, 7.855, 23.543], [9.005, 9.29, 22.014], [8.795, 9.995, 18.206], [8.694, 8.967, 19.923], [1.999, 7.853, 23.544], [7.254, 6.706, 23.123], [7.254, 0.201, 21.534], [3.754, 0.201, 21.531], [2.005, 4.039, 22.021], [5.505, 7.854, 23.551], [9.005, 5.412, 23.492], [5.413, 2.895, 19.813], [4.005, 8.174, 17.86], [2.479, 6.082, 19.0], [5.51, 9.726, 18.011], [2.353, 4.61, 17.798], [7.313, 2.404, 19.425], [7.18, 2.173, 15.225], [7.258, 2.927, 21.727], [3.754, 5.452, 21.536], [0.258, 5.444, 21.539], [2.374, 0.529, 16.407], [0.256, 2.918, 21.729], [3.754, 6.703, 23.123], [5.502, 0.163, 23.488], [2.003, 9.288, 22.013], [8.968, 3.406, 20.031], [0.254, 8.168, 21.72], [2.007, 5.41, 23.493], [5.506, 4.043, 22.017], [7.106, 5.916, 16.4], [2.034, 9.772, 18.181], [7.132, 8.366, 14.134], [5.504, 9.291, 22.019], [9.008, 4.041, 22.02], [7.295, 7.403, 19.649], [5.565, 6.453, 19.028], [7.573, 3.396, 17.669], [0.267, 2.628, 19.451], [5.525, 8.838, 19.966], [2.002, 2.6, 23.549], [9.496, 3.836, 15.8], [3.755, 2.926, 21.732], [0.367, 3.992, 18.058], [2.191, 3.51, 19.854], [3.543, 1.894, 19.706], [3.307, 2.639, 17.596], [9.003, 0.16, 23.487], [3.755, 8.174, 21.734], [0.254, 0.194, 21.535], [0.382, 7.143, 14.593], [8.478, 6.004, 19.02], [7.253, 5.453, 21.539], [3.988, 0.325, 18.619], [5.243, 6.752, 16.809], [9.005, 2.602, 23.546], [5.503, 5.412, 23.491], [5.227, 9.54, 16.085], [7.255, 1.457, 23.116], [3.798, 7.314, 19.716], [7.254, 8.175, 21.732], [2.003, 0.158, 23.485], [3.753, 1.453, 23.117], [8.759, 5.182, 17.289], [2.314, 8.82, 19.887], [9.32, 1.489, 18.423], [0.871, 7.034, 16.025], [8.81, 8.209, 15.405], [4.267, 1.809, 15.408], [4.318, 6.93, 14.971], [8.63, -0.016, 16.148], [3.262, 9.348, 14.869], [5.667, 3.614, 15.969], [1.982, 2.922, 15.576], [4.277, 2.247, 12.902], [4.265, 5.117, 17.039], [0.736, 4.48, 14.377], [3.025, 5.892, 12.829], [1.656, 5.715, 16.184], [0.141, 9.587, 17.957], [10.053, 6.844, 16.867], [7.235, 8.444, 17.82], [2.963, 1.937, 16.186], [6.638, 0.097, 14.727], [2.696, 0.374, 13.164]]}, "run_times": ["melt and quench of 2 cells with the learned potential PET-MAD, 64 runs (163 atoms): 2,156 to 5,299 s each on 4 vCPUs (AMD EPYC, Intel Xeon).", "r²SCAN relaxation, 128 runs (163 atoms): 114 to 1,486 s each on 16 vCPUs (AMD EPYC, Intel Xeon).", "HSE06 single point, 4 runs (163 atoms): 415 to 686 s each on 16 vCPUs (AMD EPYC, Intel Xeon)."]}